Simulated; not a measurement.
{"formula": "Cu3VTe2Se2", "space_group": "Cmm2", "property": "spin–orbit splittings at the band edges", "method": {"name": "r²SCAN with spin–orbit coupling", "program": "dft", "known_error": "In our tests on 11 semiconductors with no atom heavier than tellurium, r²SCAN's split-off energies were typically 5% under the measured ones (in Carrier and Wei, arXiv:cond-mat/0403409), while its gaps are usually too narrow, and its spin splittings have had only one test against measurement (Sakano et al., arXiv:1205.3005)."}, "notes": ["The bands, and so the gap, were made self-consistent with spin–orbit coupling, with no atom moved.", "Coordinates of k are in the reciprocal axes of the conventional cell.", "The remaining notes are on the crystal's structure and ground state.", "r²SCAN puts Cu's and Ag's filled d levels too high, so such a compound's gap is typically 0.6 to 1.1 eV too narrow, and can close."], "caution": "Some of these results are doubtful; see the notes after them.", "values": {"r²SCAN_gap_without_the_coupling_eV": 0.7, "r²SCAN_gap_with_the_coupling_eV": 0.64, "valence_top_at": "near k = (0, 0.98, 0.5)", "conduction_bottom_at": "zone-boundary point k = (0, 0, 0.5)", "valence_spin_splitting_meV": 7, "valence_spin_splitting_coefficient_α_eV_Å": 0.22, "conduction_spin_splitting_meV": 0, "conduction_spin_splitting_coefficient_α_eV_Å": "under 0.05"}, "structure": {"cell": {"a": 8.005, "b": 8.27, "c": 5.734}, "sites": [["Cu", "2a", 0, 0, 0], ["Cu", "4c", 0.25, 0.25, 0.4843], ["V", "2a", 0, 0, 0.4897], ["Te", "4d", 0.2613, 0, 0.7469], ["Se", "4e", 0, 0.2317, 0.2541]], "relaxed_in": "r²SCAN", "starting_structure": "a calculated one from the Materials Project"}, "ground_state": {"method": "r²SCAN", "program": "dft", "energy_above_hull_meV_per_atom": 2, "magnetic_order": "none"}, "notes_on_the_results": {"notes": ["r²SCAN's gap with the coupling, 0.64 eV, is well under HSE06's with spin–orbit coupling, 1.18, which can make the spin splittings many times too large.", "Without the coupling, the valence edge at the zone-boundary point k = (0, 1, 0.5) has three levels within 247 meV. With it, the second pair of levels there lies 180 meV lower than the first, and the third 320 meV lower. The closest fit to one threefold level has a split-off energy of 185 meV, with the reverse of the coupling's sign in p orbitals. That doesn't count as a value, since unrelated levels can fit an energy so far under their spread by chance.", "Without the coupling, the conduction edge isn't a threefold level that lies clear of the other bands, so it gets no split-off energy.", "Spins at the valence edge: the band's two branches lie 6.8 meV apart. The edge lies 0.016 Å⁻¹ from the zone-boundary point k = (0, 1, 0.5), where time reversal makes them meet, and 1.6 meV higher than the band there. Near that point they part by 2αk, with a linear coefficient α of 0.22 eV Å across [0 0 1] and next to nothing along it. The spins circle round the point at right angles to k, in Rashba's pattern. Their component along any one axis makes up at most 79% of their squared length, with each direction of k weighted by its splitting squared. But the spin–orbit field that splits the branches keeps less to one axis than the spins do, since they follow it more fully along some axes than along others. The field's share, which is the largest α² over the sum of α² along α's three principal axes, is 52%, and counts as the overall share. Rashba's pattern makes up 90% of the spins' squared length, with the same weights.", "Spins at the conduction edge: the band's two branches lie within 1 meV of each other. Near the zone-boundary point k = (0, 0, 0.5) they have no splitting that is linear in k, or one with a coefficient under 0.05 eV Å. The fit gives about 0.017, which is too small to be resolved here."]}, "run_times": {"this_property": ["r²SCAN+SOC single point with band energies (8 atoms, 96 k-points, with a search for the band edges over many further k-points): 53 s on 16 vCPUs (AMD EPYC)."]}}